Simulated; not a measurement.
{"formula": "Cs2Pd4U6S17", "space_group": "P4/mnc", "property": "magnetic ground state among collinear orders", "method": {"name": "r²SCAN", "program": "dft", "known_error": "On compounds of Ce, Yb and the actinides in our tests, it told rightly whether a magnet has a net moment or is an antiferromagnet in 29 of 41, and gave moments to 30 of 43 that have no magnetic order. Its competing phases and elements may have used any of our builds. Put on one zero, their energies agreed within 0.13 meV per atom in nine of ten, but about one magnetic run in fifty ended in another state."}, "notes": ["The moments are spins alone, and a site's is that within a sphere whose radius is about 0.4 of its atom's shortest bond.", "A label such as U1 counts that element's sites, in the structure's order.", "The values with spin–orbit coupling rest on a further run, with no atom moved and the spins started along c. All the others leave it out. A small change in an actinide's spin doesn't show that the coupling matters little.", "A partly filled 5f shell has several states in r²SCAN, and a calculation can end in one that is up to 0.1 eV per atom above the lowest, with another gap and another ranking of the magnetic orders.", "The moments on uranium are the spins alone, without the orbital moment, which opposes the spin and is usually as large or larger. The real moments on uranium, and their order, may be quite different, or they may vanish.", "r²SCAN puts the filled 5f levels of uranium too high and the empty ones too low, so the real gap may be much wider than r²SCAN's."], "caution": "Some of these results are doubtful; see the notes after them.", "structure": {"cell": {"a": 10.49, "c": 12.917}, "sites": [["Cs", "4e", 0, 0, 0.287], ["Pd", "8h", 0.1426, 0.4311, 0], ["U", "4d", 0, 0.5, 0.25], ["U", "8h", 0.1177, 0.7596, 0], ["S", "2a", 0, 0, 0], ["S", "16i", 0.0772, 0.7015, 0.3708], ["S", "16i", 0.0919, 0.2788, 0.1294]], "relaxed_in": "r²SCAN", "starting_structure": "a calculated one from the Materials Project"}, "values": {"magnetic_order": "ferromagnetic", "kind_of_order_is_decided_in_this_method": true, "net_moment_μB_per_formula_unit": 12.0, "magnetisation_T": 0.2, "site_moments_μB": {"U1": 1.89, "U2": 1.86, "S1": -0.07, "S2": -0.04, "S3": -0.04}, "with_spin_orbit": {"sizes_of_spin_moments_μB": {"U": 1.74}, "net_spin_moment_μB_per_formula_unit": 11.32}, "without_it_on_the_same_k_points": {"sizes_of_spin_moments_μB": {"U": 1.87}, "net_spin_moment_μB_per_formula_unit": 12.0}, "list_of_orders": [{"order": "parallel spins", "energy_meV_per_magnetic_atom": 0}, {"order": "spins opposed in 1/4 of the U2–U2 pairs at 3.97 Å, 1/4 of the U1–U2 pairs at 4.40 Å, half of the U2–U2 pairs at 5.62 Å and 1/4 of the U1–U2 pairs at 5.73 Å", "energy_meV_per_magnetic_atom": 3.5}, {"order": "spins opposed in none of the U2–U2 pairs at 3.97 Å, half of the U1–U2 pairs at 4.40 Å, none of the U2–U2 pairs at 5.62 Å, half of the U1–U2 pairs at 5.73 Å and none of the U1–U1 pairs at 7.42 Å", "energy_meV_per_magnetic_atom": 4.1}, {"order": "spins opposed in half of the U2–U2 pairs at 3.97 Å, half of the U1–U2 pairs at 4.40 Å, all of the U2–U2 pairs at 5.62 Å and all of the U1–U2 pairs at 5.73 Å", "energy_meV_per_magnetic_atom": 10.9}]}, "ground_state": {"method": "r²SCAN", "program": "dft", "energy_above_hull_meV_per_atom": 0}, "notes_on_the_results": {"notes": ["By their coarse meshes of k-points, the list's energies can be several meV off.", "The pairs that S bridges at over 140° are U–S–U at 5.62 Å (180°) and 5.73 Å (163°).", "This is the lowest state found from 48 collinear starts. The list's distances and energies, per U, are from rougher runs with fewer k-points, on the structure relaxed from parallel spins. With the full k-points, and relaxed only where that promised a gain, the best other state lies 3.5 meV per U higher. The list leaves out further states, from +4.1 up.", "The ground state's band edges weren't searched for again with spin–orbit coupling, so its gap with that may be too wide."]}}